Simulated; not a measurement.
{"formula": "BaCa2MgSe4", "space_group": "Cmcm", "property": "lattice thermal conductivity", "of": {"temperature_K": 300}, "method": {"name": "harmonic phonons by finite displacements in r²SCAN+rVV10", "program": "Our DFT code for the forces and phonopy 4.13 for the interpolation, with our own scripts for the force constants and sums", "known_error": "In our tests of r²SCAN, 11 of 136 crystals with a measured structure had an imaginary mode, and in 7 crystals whose lowest mode was at 20i to 73i cm⁻¹, VASP's lay within 9 cm⁻¹ of it."}, "notes": ["The remaining notes are on the crystal's structure and ground state.", "The gap in r²SCAN+rVV10 is typically 20 to 30% too narrow, by our tests."], "caution": "Some of these results are doubtful; see the notes after them.", "values": {"conductivity_W_per_m_K": null}, "structure": {"cell": {"a": 4.264, "b": 14.36, "c": 14.544}, "sites": [["Ba", "4c", 0, 0.1194, 0.25], ["Ca", "8f", 0, 0.3714, 0.0494], ["Mg", "4c", 0, 0.8474, 0.25], ["Se", "4a", 0, 0, 0], ["Se", "4c", 0, 0.4451, 0.25], ["Se", "8f", 0, 0.2627, 0.6169]], "relaxed_in": "r²SCAN+rVV10", "starting_structure": "a calculated one from the Alexandria database"}, "ground_state": {"method": "r²SCAN+rVV10", "program": "our DFT code", "energy_above_hull_meV_per_atom": 48, "magnetic_order": "none"}, "notes_on_the_results": {"notes": ["No conductivity was calculated, since the Boltzmann equation needs every phonon to be real.", "There are imaginary modes at 3 of the 6 wavevectors that were calculated. The lowest calculated mode is 30i cm⁻¹ at Γ. It has 64% of its kinetic energy on Se and 30% on Ba. Se moves furthest. So the crystal would distort at 0 K, unless zero-point motion prevents it. Heat can make such a structure stable, which harmonic phonons can't show."]}, "run_times": {"this_property": ["Our DFT code, r²SCAN+rVV10 single point, 71 runs: from 12 s (16 atoms, 64 k-points) to 51 s (32 atoms, 32 k-points) on 16 vCPUs (AMD EPYC), summing to 34 min.", "Our DFT code, r²SCAN DFPT permittivity and Born charges with their ground state (16 atoms, 48 k-points, further k-points of its own for the field's response): 40 s on 16 vCPUs (AMD EPYC).", "phonopy, phonon spectrum and thermal properties from given force constants (16 atoms): 3 s on 4 vCPUs (AMD EPYC).", "phonopy, phonon density of states from given force constants (16 atoms): 2 s on 4 vCPUs (AMD EPYC).", "Together these used 9.3 vCPU-hours."]}}